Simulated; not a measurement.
{"material": "amorphous Zn₆₅Sn₃₅ oxide", "family": "amorphous oxide semiconductors", "design": {"base": "Zn", "second": "Sn", "second_percent": 35, "third": null, "third_percent": 0, "fourth": null, "fourth_percent": 0}, "nominal_atomic_percent": {"O": 57.45, "Sn": 14.89, "Zn": 27.66}, "method": "One cell of this glass, which learned potentials quenched from the melt and DFT then relaxed. One cell's values scatter about the glass's. Springs kept the hot anions from pairing. So fast a quench leaves more disorder than a real glass has, and the composition may really crystallise or unmix. VASP then calculated the cells in r²SCAN+rVV10 at one k-point, without spin. A cell counts as relaxed if no force is over 0.15 eV/Å. A learned potential proposes how the ions follow a strain or a field, and directions in which it slides are pinned. That can leave one cell's modulus a fifth too high. The moduli are Voigt's averages, an upper bound. Neighbours are counted within 1.32 times the cation's usual distance to its three nearest anions, and their means are over the cations. The mean bond length averages each kind of bond's median. The formation energy is from the elements' crystals and molecules, whose runs had their own cutoff and k-meshes, with no correction. The electrons' responses are plain r²SCAN's. The spectrum is of independent electrons on a finer mesh, with the empty bands raised by HSE06's shift. Tauc's line is fitted where α is 30,000 to 200,000 per cm, and no gap is given where it ends well below the cells' lowest transitions. The index is at 633 nm, from ε∞ in a finite field, with that spectrum's dispersion.", "check_against_measurements": {"summary": "Against measurements on dense films and bulk glasses of oxides and oxynitrides, this method's mean error, and its root-mean-square error in a change, were: density 1% low and 5% (45 cases); Young's modulus 18% low and 21% (29 cases); index 1% high and 3% (34 cases); dielectric constant κ 3% low and 37% (76 cases); Tauc gap 13% low and 23% (31 cases, and 1 with no value). Over amorphous materials of all sorts, they were 1% high and 2% for 50 bond lengths, and 1% high and 13% for 53 coordination numbers. No formation energy or thermal conductivity was compared.", "properties": {"density": {"bar": "met", "least_change_taken_as_resolved": "12%"}, "Young's modulus": {"bar": "missed, with an error in a change of 21% (23% among films), against a bar of 11% and 64% for predicting no change", "least_change_taken_as_resolved": "26%"}, "refractive index": {"bar": "missed, with an error in a change of 4.1% among films, against a bar of 3.5% and 19% for predicting no change", "least_change_taken_as_resolved": "7%"}, "dielectric constant κ": {"bar": "missed, with an error in a change of 37% (45% among films), against a bar of 15% and 90% for predicting no change", "least_change_taken_as_resolved": "57%"}, "mean bond length": {"bar": "missed, with an error in a change of 2.7% among films, against a bar of 2% and 22% for predicting no change", "least_change_taken_as_resolved": "4%"}, "mean coordination number": {"bar": "missed, with an error in a change of 13% (15% among films), against a bar of 10% and 69% for predicting no change", "least_change_taken_as_resolved": "17%"}}}, "atoms_in_the_cell": {"O": 58, "Sn": 15, "Zn": 28}, "density_g_per_cm3": 6.165, "youngs_modulus_gpa": 103.357, "mean_coordination": 4.767, "mean_bond_length_angstrom": 2.019, "formation_energy_ev_per_atom": -1.637, "bulk_modulus_gpa": 110.266, "shear_modulus_gpa": 38.457, "failures": [], "structure_from_the_learned_potential": {"cubic_cell_side_angstrom": 10.7, "positions_angstrom": {"O": [[9.252, 3.588, 6.569], [10.285, 2.236, 9.198], [2.704, 5.929, 0.096], [0.223, 6.961, 6.116], [8.805, 0.004, 3.964], [0.609, 2.232, 4.386], [2.647, 3.851, 2.012], [6.019, 8.798, 3.849], [3.537, 2.428, 6.788], [4.133, 8.341, 10.443], [5.745, 0.015, 5.812], [0.403, 9.585, 5.619], [8.267, 6.137, 6.015], [0.7, 4.925, 3.912], [0.311, 5.068, 9.649], [5.784, 2.194, 8.158], [1.39, 0.232, 2.808], [0.901, 4.472, 6.728], [8.006, 1.252, 6.854], [2.959, 6.74, 5.337], [8.204, 8.928, 6.078], [5.901, 4.704, 7.053], [3.515, 5.23, 7.92], [3.218, 9.437, 5.208], [7.091, 10.19, 0.946], [1.552, 8.6, 0.468], [5.066, 1.495, 0.453], [3.803, 4.365, 4.631], [6.041, 7.038, 9.231], [6.227, 0.72, 3.274], [8.92, 4.564, 3.853], [8.492, 5.138, 0.66], [8.853, 7.275, 8.456], [8.547, 7.8, 3.277], [9.99, 0.087, 0.395], [6.216, 6.021, 4.125], [0.993, 1.246, 7.201], [5.068, 4.53, 10.107], [6.131, 9.958, 8.961], [2.313, 0.257, 10.284], [5.853, 7.411, 6.484], [8.609, 2.117, 2.168], [9.517, 7.791, 0.552], [1.565, 7.396, 2.984], [7.56, 2.27, 10.449], [4.002, 9.589, 2.156], [6.616, 2.819, 5.131], [3.354, 10.131, 7.804], [6.49, 7.32, 1.182], [2.635, 3.032, 9.625], [3.705, 1.391, 3.952], [0.607, 8.864, 8.57], [3.932, 6.247, 2.346], [9.103, 10.016, 8.266], [7.912, 4.535, 8.644], [3.022, 7.569, 8.151], [6.1, 3.654, 2.104], [0.292, 3.048, 1.206]], "Sn": [[7.196, 6.286, 7.756], [2.42, 9.108, 9.35], [4.23, 3.494, 8.415], [9.966, 8.496, 7.067], [4.112, 6.391, 9.479], [7.377, 0.905, 4.933], [2.537, 5.544, 3.642], [7.34, 3.247, 7.081], [10.04, 5.16, 5.439], [6.166, 8.722, 10.56], [9.5, 1.995, 0.347], [6.675, 1.769, 1.641], [1.625, 4.244, 0.213], [7.315, 7.572, 4.891], [4.566, 10.275, 3.961]], "Zn": [[3.737, 0.28, 0.918], [4.103, 8.365, 6.63], [6.275, 1.024, 9.659], [7.066, 4.327, 3.65], [3.043, 7.906, 1.568], [5.454, 7.264, 2.776], [1.548, 2.772, 6.031], [1.964, 10.478, 6.416], [8.254, 6.593, 1.81], [7.295, 9.936, 7.455], [7.902, 9.541, 2.585], [1.541, 1.547, 9.036], [4.595, 0.756, 7.193], [4.832, 5.699, 5.634], [9.812, 1.024, 7.655], [1.972, 6.102, 6.989], [0.008, 0.314, 4.158], [4.576, 2.704, 4.999], [7.038, 4.339, 10.472], [10.205, 3.35, 3.079], [9.493, 6.187, 10.033], [9.781, 9.232, 9.942], [4.464, 4.454, 1.468], [2.1, 2.057, 3.044], [1.009, 10.398, 1.104], [10.295, 3.99, 8.231], [0.236, 7.671, 1.719], [1.563, 8.19, 4.774]]}}, "structure_relaxed_by_dft": {"cubic_cell_side_angstrom": 10.693, "positions_angstrom": {"O": [[9.241, 3.584, 6.556], [10.275, 2.226, 9.194], [2.692, 5.936, 0.096], [0.217, 6.963, 6.109], [8.814, 10.687, 3.95], [0.622, 2.245, 4.387], [2.645, 3.842, 2.01], [6.023, 8.792, 3.849], [3.544, 2.427, 6.784], [4.133, 8.334, 10.443], [5.749, 0.016, 5.809], [0.401, 9.591, 5.62], [8.27, 6.136, 6.012], [0.696, 4.927, 3.901], [0.319, 5.069, 9.633], [5.784, 2.186, 8.161], [1.398, 0.255, 2.794], [0.903, 4.47, 6.722], [8.002, 1.25, 6.846], [2.961, 6.728, 5.338], [8.2, 8.928, 6.069], [5.9, 4.696, 7.047], [3.519, 5.223, 7.913], [3.218, 9.425, 5.21], [7.076, 10.171, 0.937], [1.546, 8.593, 0.467], [5.055, 1.496, 0.455], [3.788, 4.35, 4.631], [6.035, 7.026, 9.219], [6.218, 0.725, 3.27], [8.909, 4.559, 3.852], [8.509, 5.113, 0.666], [8.839, 7.275, 8.452], [8.553, 7.784, 3.275], [9.953, 0.083, 0.421], [6.209, 6.019, 4.126], [1.001, 1.253, 7.187], [5.063, 4.531, 10.109], [6.115, 9.943, 8.949], [2.303, 0.26, 10.276], [5.854, 7.408, 6.487], [8.598, 2.118, 2.18], [9.494, 7.79, 0.552], [1.553, 7.395, 2.988], [7.55, 2.274, 10.449], [4.0, 9.576, 2.158], [6.617, 2.815, 5.123], [3.364, 10.119, 7.805], [6.488, 7.295, 1.174], [2.635, 3.03, 9.62], [3.698, 1.379, 3.965], [0.598, 8.87, 8.573], [3.929, 6.24, 2.346], [9.085, 10.018, 8.263], [7.91, 4.526, 8.641], [3.008, 7.561, 8.146], [6.092, 3.657, 2.104], [0.284, 3.057, 1.198]], "Sn": [[7.192, 6.275, 7.749], [2.416, 9.104, 9.347], [4.233, 3.488, 8.416], [9.958, 8.501, 7.064], [4.106, 6.388, 9.472], [7.385, 0.899, 4.921], [2.535, 5.544, 3.644], [7.335, 3.237, 7.077], [10.038, 5.152, 5.432], [6.164, 8.702, 10.545], [9.489, 1.998, 0.353], [6.663, 1.775, 1.642], [1.626, 4.244, 0.209], [7.314, 7.567, 4.887], [4.566, 10.262, 3.961]], "Zn": [[3.712, 0.298, 0.939], [4.111, 8.365, 6.64], [6.283, 1.008, 9.658], [7.054, 4.326, 3.652], [3.035, 7.903, 1.574], [5.446, 7.269, 2.77], [1.593, 2.78, 6.021], [1.973, 10.473, 6.412], [8.25, 6.576, 1.807], [7.275, 9.928, 7.443], [7.932, 9.53, 2.558], [1.537, 1.548, 9.024], [4.602, 0.752, 7.2], [4.824, 5.692, 5.633], [9.815, 1.02, 7.636], [1.963, 6.102, 6.999], [0.024, 0.331, 4.168], [4.592, 2.7, 4.979], [7.031, 4.348, 10.476], [10.193, 3.344, 3.071], [9.491, 6.185, 10.021], [9.746, 9.24, 9.94], [4.464, 4.456, 1.464], [2.114, 2.079, 3.033], [0.999, 10.394, 1.098], [10.293, 3.974, 8.221], [0.23, 7.672, 1.713], [1.557, 8.186, 4.781]]}}, "run_times": ["melt and quench on the learned potential PET-MAD-S 1.6 (with VASP's single points, to correct its pressure), 6 runs (99 to 101 atoms): 2,417 to 7,347 s each on 16 vCPUs (AMD EPYC, Intel Xeon).", "r²SCAN+rVV10 relaxation in VASP, 6 runs (99 to 101 atoms): 608 to 1,678 s each on 16 vCPUs (AMD EPYC, Intel Xeon).", "r²SCAN response to a field in VASP, 4 runs (101 atoms): 1,490 to 2,599 s each on 16 vCPUs (Intel Xeon).", "r²SCAN+rVV10 force constants in VASP, 4 runs (101 atoms): 1,407 to 2,098 s each on 16 vCPUs (AMD EPYC, Intel Xeon).", "r²SCAN+rVV10 elastic constants in VASP, 6 runs (99 to 101 atoms): 2,420 to 3,356 s each on 16 vCPUs (AMD EPYC, Intel Xeon).", "HSE06 levels in VASP, 4 runs (101 atoms): 310 to 383 s each on 16 vCPUs (AMD EPYC, Intel Xeon).", "r²SCAN optical spectrum in VASP, 4 runs (101 atoms): 1,213 to 2,467 s each on 16 vCPUs (AMD EPYC, Intel Xeon)."]}